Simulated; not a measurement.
{"formula": "Cs2Th2S5", "space_group": "Cmce", "property": "band gap", "method": {"name": "HSE06, without phonons or spin–orbit coupling, but for the values that name the coupling", "program": "dft", "known_error": "In our tests on 150 semiconductors to which it gave 1 to 4 eV, HSE06 missed the measured gap by 0.3 eV on average, and was up to about 1 eV too narrow in ionic ones."}, "notes": ["The change that spin–orbit coupling makes to the gap is from HSE06 made self-consistent with it.", "In our tests on 16 gaps under 4 eV, HSE06 with the coupling was 0.2 eV narrower than measured on average, and it can be 1 eV narrower in an ionic crystal.", "Coordinates of k are in the reciprocal axes of the conventional cell."], "values": {"band_gap_eV": 1.96, "gap_type": "indirect, but nearly direct", "valence_top_at": "Γ", "conduction_bottom_at": "zone-boundary point k = (1, 0, 0)", "least_direct_gap_eV": 1.98, "least_direct_gap_at": "zone-boundary point k = (1, 0, 0)", "band_gap_with_spin_orbit_eV": 1.81, "least_direct_gap_with_spin_orbit_eV": 1.83}, "structure": {"cell": {"a": 16.712, "b": 7.899, "c": 7.905}, "sites": [["Cs", "8d", 0.2089, 0, 0], ["Th", "8f", 0, 0.1652, 0.3347], ["S", "4a", 0, 0, 0], ["S", "16g", 0.1044, 0.1436, 0.6434]], "relaxed_in": "r²SCAN+rVV10", "starting_structure": "a calculated one from the Alexandria database"}, "ground_state": {"method": "r²SCAN+rVV10", "program": "dft", "energy_above_hull_meV_per_atom": 0, "band_gap_eV": 1.5, "band_gap_with_spin_orbit_eV": 1.38, "magnetic_order": "none"}, "run_times": {"this_property": ["HSE06 single point with band energies, 2 runs (18 atoms): 27 s (3×3×3 k-mesh, bands at 5 k-points) and 50 s (15 k-points, bands at 1 k-point) on 16 vCPUs.", "HSE06+SOC single point with band energies (18 atoms, 15 k-points, bands at 1 k-point): 70 s on 32 vCPUs (AMD EPYC).", "Together these used 58 vCPU-minutes."]}}